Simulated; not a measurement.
{"title": "First ligand exchange, on dried amorphous SiO₂, with strained, exposed Si and 1.4 free OH per nm²: WF₆ binds at O–H and loses F as HF", "sort": "first ligand exchange", "process": "Steps of this sort occur in a precursor's half-cycle of atomic layer deposition. These molecules and this surface are one of many combinations that were calculated for comparison, and need not be a working process.", "equation": "O–H* + WF₆ → O–WF₅* + HF", "notation": "A star marks what is bound to the surface.", "surface": "dried amorphous SiO₂, with strained, exposed Si and 1.4 free OH per nm²", "molecules": ["WF₆, tungsten hexafluoride", "HF, hydrogen fluoride"], "series": [{"series": "on several surfaces: WF₆ binds at X–H and loses F as HF", "what_changes": "the surface", "here": "dried amorphous SiO₂, with strained, exposed Si and 1.4 free OH per nm²"}], "method": {"slab": "The slab was cut from a glass that the learned potential PET-MAD-S 1.6 quenched from the melt, and that r²SCAN+rVV10 relaxed to zero stress. Its lower part is held, and the cut bonds there are capped with H or OH. That potential chose which silanols to condense, and annealed the top, and r²SCAN+rVV10 then chose among several forms. This is one patch of 1.5 nm² of one glass, whose sites differ from each other and from other patches'. It has strained small rings, and hollows about 5 Å deep. Its two silanols are a vicinal pair, with no hydrogen bond. One top Si is strongly flattened, and may be unusually reactive. For this record DFT relaxed all but the 34 held atoms of the slab's 95 (Si₂₉H₈O₅₈), in a periodic cell of 12.05 by 12.04 Å at 91° (1.45 nm²) that is 25 Å high. Any DFT that went into making the slab beforehand, as for its lattice constants, was done in our DFT code, another plane-wave PAW code.", "dft": "Plane-wave PAW DFT in VASP 6.6.1, with a cutoff of 500 eV, the Γ point alone, Gaussian smearing of 0.01 eV and a dipole correction. Each gas is one molecule in a box, at the same cutoff. The PAW datasets are VASP's F_GW_new, H_GW, O_GW_new, Si and W_sv_GW, whose projectors are applied in real space on slabs. Structures were converged on r²SCAN+rVV10's own forces, to 0.03 eV/Å unless a doubt says otherwise, by our optimiser, in which a learned potential only chooses the next point. Each energy is then a single point from a fresh start, with its total moment held at a whole number. Where a closed shell on a slab had orbitals that polarise easily, or a narrow gap, a start with opposed moments was tried too, and a triplet if that won, if the gap was narrow or, in r²SCAN+rVV10, if one atom had filled and empty levels close together. A molecule with a small gap was tried at other total moments. Other methods began from r²SCAN+rVV10's moments, and on a slab kept an open shell's total. The lowest state is given, and that search can miss a lower one. The values in HSE06-D3(BJ), rev-vdW-DF2 and RPBE are such single points on r²SCAN+rVV10's structures, and not those methods' own minima or saddles. RPBE has no dispersion term, so can put a state that dispersion binds, as it does a large adsorbed molecule, far too high. Short launches in RPBE start each run, seed its spins, and print the charges of r²SCAN+rVV10's orbitals, which they then hold still. Their energies and forces, of which VASP can warn, aren't used.", "search": "Paths were searched with the potential PET-MAD (PET-MAD-S 1.6, learned from r²SCAN without spin), with D3(BJ) added. From 4 choices of reacting atoms it relaxed 224 poses with the bonds half made, tried to climb from 32 of them to saddles, and drove the bonds from 20 other starts, and found 38 paths, repeats included. A second learned potential made 177 further searches for saddles and relaxed 200 poses of the adsorbed gas. The path that is given began as the second potential's proposal. 6 of the lowest paths were then tried in DFT. The record gives one that runs downhill from the gas if there is one, and otherwise the lowest, preferring those without side reactions. Each saddle has a negative curvature in DFT, and was followed down on both sides. A lower path, or another reaction altogether, may exist. Any barrier between the gas and the path's start wasn't searched for in DFT.", "clusters": "A value “on a cluster” is the slab's in HSE06-D3(BJ), plus the named method's less HSE06-D3(BJ)'s on H4F6OSiW, which is cut from each structure around the reacting atoms, with H on its 3 cut bonds. A gas is its own cluster. Those runs are PySCF's, all-electron and scalar-relativistic (X2C), with density fitting and no counterpoise correction. The functionals are in x2c-TZVPPall with added diffuse functions, and the VV10 and rVV10 terms are evaluated on densities that were converged without them. Whatever the cluster leaves out, such as most of a molecule's binding by dispersion, stays the hybrid's. As a test of the cut, the change from r²SCAN+rVV10 to HSE06-D3(BJ) in the barrier differs by 0.01 eV between cluster and slab, or 1% of that value. In six other cases, ωB97M-V's values on a cluster lay a mean 0.07 eV (6%) from its values on the whole slab in our DFT code, mostly binding more, and 0.19 eV (25%) for one adsorption.", "zero_point_terms": "They are harmonic, from the vibrations of 10 atoms at and around the reacting bonds, with all the others held. Each is for r²SCAN+rVV10's own states, and needn't suit a method whose value is between others. DFT's are from central differences of 0.03 Å, which soften the turning of an X–H, so that a free H₂'s or HF's reads up to about 200i cm⁻¹. "}, "known_errors": ["This sort of step missed our check against measurements. Against 4 measured apparent activation energies, of silanes with silica's OH and of water with Al–CH₃, with zero-point terms added, r²SCAN+rVV10 was off by 0.27 eV on average (31% of their mean size), and too low in 2. On the same structures the error was 0.26 eV (30%) in HSE06-D3(BJ), 0.28 eV (33%) in rev-vdW-DF2, 0.48 eV (56%) in RPBE. Of 5 differences over 0.3 eV between those cases, r²SCAN+rVV10 had the right sign in 3, and was off by 0.45 eV (55%) on average. One reference was measured in supercritical CO₂, and one is our slope through two measured rates. No barrier of a metal precursor, or on a nitride, was checked. As a rough test of energies, one molecule's ligand exchanges in r²SCAN+rVV10 released this share of a whole cycle's measured heat, which includes the film's condensation: 72% for Al₂O₃. These checks, and any counts of repeated searches, are from calculations in our DFT code, another code. On our DFT code's structures for 81 cases, VASP's barriers and energies differed from that code's by a mean 0.016 eV in r²SCAN+rVV10 (1.4% of their mean size), by 0.009 eV or less in HSE06-D3(BJ) and RPBE (under 1%), and by 0.031 eV in rev-vdW-DF2 (3%). In the 38 quickest of 64 cases that were repeated whole, r²SCAN+rVV10's values differed by a median 0.013 eV (1%). But three of those searches ended with another path or site, and had values up to fourfold, or 1.5 eV, apart.", "In 97 random steps of this kind, searched with one potential, a second search with twice the tries found a path more than 0.1 eV lower, or one with no barrier, in 16, where barriers averaged 0.9 eV. Three slower ones hadn't ended, and neither search can find a mechanism that wasn't among its routes.", "In our DFT code, a finer k-mesh moved barriers and reaction energies by under 0.01 eV on average (under 1%), and by 0.17 eV at most.", "Reactions weren't tested so. Those tests were in our DFT code.", "Energies are electronic ones, extrapolated to no smearing, with no zero-point, thermal or entropy terms and no spin–orbit coupling. They hold for this slab and coverage, and the slab's size wasn't varied for this case."], "reacting_bonds": {"site_and_mechanism": "at an OH bonded to one Si, with that group's own hydrogen", "bonds_to_form": ["H92–F97", "W96–O91"], "bonds_to_break": ["O91–H92"], "bonds_free_to_break_or_stay": ["W96–F97"]}, "outcome": "One saddle was found on the path.", "values": [{"quantity": "barrier", "definition": "The energy of the saddle less that of the adsorbed complex. The path itself starts 0.11 eV above the latter, and no barrier between those two was calculated.", "eV": {"r²SCAN+rVV10": 0.76, "HSE06-D3(BJ)": 0.9, "rev-vdW-DF2": 0.78, "RPBE": 0.95, "ωB97M-V on a cluster": 0.88}, "agreement": "The slab's 3 methods with dispersion span 0.14 eV, or 18% of r²SCAN+rVV10's value.", "zero_point_term_to_add_eV": {"r²SCAN+rVV10": -0.05}}, {"quantity": "saddle's energy from the gas", "definition": "The energy of the saddle less that of the reactants apart. It's negative where the saddle lies below the gas's level.", "eV": {"r²SCAN+rVV10": 0.24, "HSE06-D3(BJ)": 0.33, "rev-vdW-DF2": 0.41, "RPBE": 1.32, "ωB97M-V on a cluster": 0.33}, "agreement": "The slab's 3 methods with dispersion agree on the sign, and span 0.17 eV, or 71% of r²SCAN+rVV10's value. RPBE, without dispersion, has the same sign as r²SCAN+rVV10.", "zero_point_term_to_add_eV": {"r²SCAN+rVV10": -0.03}}, {"quantity": "reverse barrier", "definition": "The energy of the saddle less that of the path's end.", "eV": {"r²SCAN+rVV10": 1.02, "HSE06-D3(BJ)": 1.16, "rev-vdW-DF2": 1.04, "RPBE": 0.99, "ωB97M-V on a cluster": 1.12}, "agreement": "The slab's 3 methods with dispersion span 0.14 eV, or 14% of r²SCAN+rVV10's value.", "zero_point_term_to_add_eV": {"r²SCAN+rVV10": -0.03}}, {"quantity": "largest rise", "definition": "Each method's own largest rise from one state to a later one, between the reactants and the products, among the states that it calculated. In r²SCAN+rVV10 it's from the adsorbed complex to the saddle.", "eV": {"r²SCAN+rVV10": 0.76, "HSE06-D3(BJ)": 0.9, "rev-vdW-DF2": 0.78, "RPBE": 1.32, "ωB97M-V on a cluster": 0.88}, "agreement": "The slab's 3 methods with dispersion span 0.14 eV, or 18% of r²SCAN+rVV10's value.", "zero_point_term_to_add_eV": {"r²SCAN+rVV10": -0.05}}, {"quantity": "adsorption energy", "definition": "The energy of the adsorbed complex less that of the reactants apart. It's negative where the gas binds, before it reacts. Places near the reacting sites were searched, and DFT also began from the lowest pose of a separate search over the whole face.", "eV": {"r²SCAN+rVV10": -0.52, "HSE06-D3(BJ)": -0.57, "rev-vdW-DF2": -0.38, "RPBE": 0.38, "ωB97M-V on a cluster": -0.55}, "agreement": "The slab's 3 methods with dispersion agree on the sign, and span 0.19 eV, or 37% of r²SCAN+rVV10's value. RPBE, without dispersion, has the opposite sign to r²SCAN+rVV10.", "zero_point_term_to_add_eV": {"r²SCAN+rVV10": 0.02}}, {"quantity": "reaction energy", "definition": "The energy of the products apart less that of the reactants apart. It's negative where the step releases energy. The surface after was relaxed from this path's end, and may not be in its lowest form.", "eV": {"r²SCAN+rVV10": -0.25, "HSE06-D3(BJ)": -0.4, "rev-vdW-DF2": -0.18, "RPBE": 0.36, "ωB97M-V on a cluster": -0.36}, "agreement": "The slab's 3 methods with dispersion agree on the sign, and span 0.22 eV, or 88% of r²SCAN+rVV10's value. RPBE, without dispersion, has the opposite sign to r²SCAN+rVV10.", "zero_point_term_to_add_eV": {"r²SCAN+rVV10": -0.07}}, {"quantity": "reaction energy before anything leaves", "definition": "The energy of the path's end less that of the reactants apart.", "eV": {"r²SCAN+rVV10": -0.79, "HSE06-D3(BJ)": -0.83, "rev-vdW-DF2": -0.63, "RPBE": 0.33, "ωB97M-V on a cluster": -0.79}, "agreement": "The slab's 3 methods with dispersion agree on the sign, and span 0.20 eV, or 25% of r²SCAN+rVV10's value. RPBE, without dispersion, has the opposite sign to r²SCAN+rVV10.", "zero_point_term_to_add_eV": {"r²SCAN+rVV10": 0.0}}, {"quantity": "desorption energy of what leaves", "definition": "The energy of the products apart less that of the path's end. It includes the surface's relaxation afterwards, and no barrier to it was searched for.", "eV": {"r²SCAN+rVV10": 0.54, "HSE06-D3(BJ)": 0.42, "rev-vdW-DF2": 0.45, "RPBE": 0.03, "ωB97M-V on a cluster": 0.43}, "agreement": "The slab's 3 methods with dispersion agree on the sign, and span 0.12 eV, or 22% of r²SCAN+rVV10's value.", "zero_point_term_to_add_eV": {"r²SCAN+rVV10": -0.07}}], "rate_constants": {"about": "log₁₀ of rates in s⁻¹ over one saddle at one site, by harmonic transition-state theory. Each takes its method's energies, and r²SCAN+rVV10's quantum vibrations of the atoms that the zero-point terms cover, with those under 50 cm⁻¹ raised to that. The spread is that of the methods with dispersion. It isn't the whole error, since tunnelling, other paths, anharmonic motion and the other atoms' entropy are left out. None is given where a barrier is too low for the theory, or from a molecule that the method binds by under 3kT. They haven't been checked against measurements, and aren't rates of growth or etching.", "tables": [{"of": "From the gas over the saddle. It's for a free site and an ideal gas at 1 Torr, and holds while adsorbed molecules mostly desorb again. None is given where they would mostly fill the site.", "rates": [{"celsius": 100, "log10_per_second": {"r²SCAN+rVV10": -2.5, "HSE06-D3(BJ)": -3.8, "rev-vdW-DF2": -4.7, "RPBE": -17.1, "ωB97M-V on a cluster": -3.7}, "spread_in_decades": 2.2}, {"celsius": 200, "log10_per_second": {"r²SCAN+rVV10": -1.8, "HSE06-D3(BJ)": -2.8, "rev-vdW-DF2": -3.6, "RPBE": -13.3, "ωB97M-V on a cluster": -2.8}, "spread_in_decades": 1.8}, {"celsius": 300, "log10_per_second": {"r²SCAN+rVV10": -1.3, "HSE06-D3(BJ)": -2.2, "rev-vdW-DF2": -2.8, "RPBE": -10.9, "ωB97M-V on a cluster": -2.1}, "spread_in_decades": 1.5}, {"celsius": 400, "log10_per_second": {"r²SCAN+rVV10": -1.0, "HSE06-D3(BJ)": -1.7, "rev-vdW-DF2": -2.2, "RPBE": -9.1, "ωB97M-V on a cluster": -1.7}, "spread_in_decades": 1.2}]}, {"of": "From the adsorbed complex over the saddle. The molecule can desorb instead, so this doesn't rank gases by how readily they react.", "rates": [{"celsius": 100, "log10_per_second": {"r²SCAN+rVV10": 2.5, "HSE06-D3(BJ)": 0.6, "rev-vdW-DF2": 2.1, "RPBE": null, "ωB97M-V on a cluster": 0.8}, "spread_in_decades": 1.9}, {"celsius": 200, "log10_per_second": {"r²SCAN+rVV10": 4.4, "HSE06-D3(BJ)": 2.9, "rev-vdW-DF2": 4.1, "RPBE": null, "ωB97M-V on a cluster": 3.1}, "spread_in_decades": 1.5}, {"celsius": 300, "log10_per_second": {"r²SCAN+rVV10": 5.7, "HSE06-D3(BJ)": 4.4, "rev-vdW-DF2": 5.5, "RPBE": null, "ωB97M-V on a cluster": 4.6}, "spread_in_decades": 1.3}, {"celsius": 400, "log10_per_second": {"r²SCAN+rVV10": 6.6, "HSE06-D3(BJ)": 5.5, "rev-vdW-DF2": 6.4, "RPBE": null, "ωB97M-V on a cluster": 5.7}, "spread_in_decades": 1.1}]}, {"of": "Backwards from the path's end over the saddle. The molecule can desorb instead, so this doesn't rank gases by how readily they react.", "rates": [{"celsius": 100, "log10_per_second": {"r²SCAN+rVV10": -1.4, "HSE06-D3(BJ)": -3.2, "rev-vdW-DF2": -1.6, "RPBE": null, "ωB97M-V on a cluster": -2.6}, "spread_in_decades": 1.8}, {"celsius": 200, "log10_per_second": {"r²SCAN+rVV10": 1.4, "HSE06-D3(BJ)": -0.1, "rev-vdW-DF2": 1.2, "RPBE": null, "ωB97M-V on a cluster": 0.4}, "spread_in_decades": 1.5}, {"celsius": 300, "log10_per_second": {"r²SCAN+rVV10": 3.2, "HSE06-D3(BJ)": 2.0, "rev-vdW-DF2": 3.1, "RPBE": null, "ωB97M-V on a cluster": 2.4}, "spread_in_decades": 1.2}, {"celsius": 400, "log10_per_second": {"r²SCAN+rVV10": 4.4, "HSE06-D3(BJ)": 3.4, "rev-vdW-DF2": 4.3, "RPBE": null, "ωB97M-V on a cluster": 3.7}, "spread_in_decades": 1.0}]}]}, "notes": ["A separate search over sites and conformers found no product of this equation alone that lies more than 0.05 eV below this path's.", "HSE06-D3(BJ)'s exact exchange is on VASP's coarser grid (PRECFOCK = Fast). "], "states": {"about": "All of these are r²SCAN+rVV10's, unless a key names another method. An atom's number is its place in the cell, and a bonded neighbour is any atom within about 1.3 times the sum of the covalent radii, which at a saddle can be a mere contact. Energies count from the surface before the step, with any arriving gas far away. An imaginary wavenumber is from DFT's curvature along a direction that the optimiser's model gave, so its size is roughly a lower limit. Stiff vibrations are the harmonic ones above 1300 cm⁻¹, of the atoms around the reacting bonds alone. A slab's gap and edges are those of the whole thin slab at its k-points, surface states and underside included, so they aren't the material's own. Where a molecule has no bound empty level, its LUMO is a state of its box. The dipole is the whole cell's, and is positive where its positive end is on top. Bader's charges are from VASP's smooth valence density, in basins that critic2 found, and in tests lay up to 0.23 e from those of our DFT code (about 6% of Si's, and 10% of H's). ", "in_order": [{"state": "the surface before the step", "is": "a minimum", "lengths_Å": {"O91–H92": 0.96}, "stiff_vibrations_per_cm": [3859], "bonded_neighbours_Å": {"O91": "H92 0.96, Si72 1.62", "H92": "O91 0.96"}, "bader_charges_e": {"O91": -1.47, "H92": 0.68}, "gap_eV": {"r²SCAN+rVV10": 5.79, "HSE06-D3(BJ)": 6.9}, "band_edges_from_the_vacuum_eV": {"r²SCAN+rVV10": {"highest_filled": -8.01, "lowest_empty": -2.22}, "HSE06-D3(BJ)": {"highest_filled": -8.95, "lowest_empty": -2.05}}, "dipole_e_Å": -0.42}, {"state": "the arriving gas", "is": "a molecule of WF₆", "lengths_Å": {"W96–F97": 1.84}, "bonded_neighbours_Å": {"W96": "F97 1.84, F98 1.84, F101 1.84, F100 1.84, F99 1.84, F102 1.84", "F97": "W96 1.84"}, "bader_charges_e": {"W96": 3.44, "F97": -0.57}, "homo_lumo_gap_eV": {"r²SCAN+rVV10": 5.91, "HSE06-D3(BJ)": 7.31}}, {"state": "the adsorbed complex", "is": "a minimum off the path, the lowest that was found with the gas whole, which may lie at another site", "energy_eV": -0.52, "lengths_Å": {"W96–F97": 1.84, "F101–Si74": 3.29, "F100–Si41": 3.32}, "stiff_vibrations_per_cm": [3856], "bonded_neighbours_Å": {"Si41": "O40 1.62, O53 1.63, O29 1.63, O56 1.65", "Si74": "O63 1.63, O93 1.64, O78 1.65, O77 1.69", "W96": "F99 1.83, F97 1.84, F98 1.84, F101 1.84, F102 1.84, F100 1.85", "F97": "W96 1.84", "F100": "W96 1.85", "F101": "W96 1.84"}, "bader_charges_e": {"Si41": 3.25, "Si74": 3.23, "W96": 3.44, "F97": -0.57, "F100": -0.59, "F101": -0.58, "sum over the atoms from the gas": -0.03}, "gap_eV": {"r²SCAN+rVV10": 2.79, "HSE06-D3(BJ)": 3.98}, "dipole_e_Å": -0.43}, {"state": "the path's start", "is": "a minimum", "energy_eV": -0.41, "lengths_Å": {"H92–F97": 2.16, "W96–O91": 2.33, "O91–H92": 0.97, "W96–F97": 1.87}}, {"state": "the saddle", "is": "a saddle", "energy_eV": 0.24, "lengths_Å": {"H92–F97": 1.06, "W96–O91": 2.02, "O91–H92": 1.32, "W96–F97": 2.21}, "angles_deg": {"O91–H92–F97": 134, "W96–F97–H92": 80, "H92–O91–W96": 84, "F97–W96–O91": 62}, "imaginary_wavenumber_per_cm": 284, "stiff_vibrations_per_cm": [2095], "bonded_neighbours_Å": {"O91": "Si72 1.65, W96 2.02", "H92": "F97 1.06", "W96": "F102 1.84, F99 1.84, F100 1.85, F98 1.86, F101 1.87, F97 2.21, O91 2.02", "F97": "H92 1.06, W96 2.21"}, "bader_charges_e": {"O91": -1.37, "H92": 0.72, "W96": 3.38, "F97": -0.71}, "gap_eV": {"r²SCAN+rVV10": 2.79, "HSE06-D3(BJ)": 3.99}, "dipole_e_Å": -0.46}, {"state": "the path's end", "is": "a minimum", "energy_eV": -0.79, "lengths_Å": {"H92–F97": 0.94, "W96–O91": 1.83, "O91–H92": 3.63, "W96–F97": 4.01}, "stiff_vibrations_per_cm": [3663], "bonded_neighbours_Å": {"O91": "Si72 1.66, W96 1.83", "H92": "F97 0.94", "W96": "O91 1.83, F100 1.84, F99 1.85, F102 1.85, F101 1.86, F98 1.87", "F97": "H92 0.94"}, "bader_charges_e": {"O91": -1.26, "H92": 0.81, "W96": 3.39, "F97": -0.84}, "gap_eV": {"r²SCAN+rVV10": 3.35, "HSE06-D3(BJ)": 4.54}, "dipole_e_Å": -0.55}, {"state": "the surface after the step", "is": "a minimum", "lengths_Å": {"W96–O91": 1.84}, "bonded_neighbours_Å": {"O91": "Si72 1.66, W96 1.84", "W96": "O91 1.84, F100 1.84, F99 1.85, F102 1.85, F101 1.85, F98 1.87"}, "bader_charges_e": {"O91": -1.27, "W96": 3.39}, "gap_eV": {"r²SCAN+rVV10": 3.12, "HSE06-D3(BJ)": 4.31}, "band_edges_from_the_vacuum_eV": {"r²SCAN+rVV10": {"highest_filled": -8.05, "lowest_empty": -4.93}, "HSE06-D3(BJ)": {"highest_filled": -8.97, "lowest_empty": -4.66}}, "dipole_e_Å": -0.46}, {"state": "the leaving gas", "is": "a molecule of HF", "lengths_Å": {"H92–F97": 0.92}, "stiff_vibrations_per_cm": [4049], "bonded_neighbours_Å": {"H92": "F97 0.92", "F97": "H92 0.92"}, "bader_charges_e": {"H92": 0.75, "F97": -0.75}, "homo_lumo_gap_eV": {"r²SCAN+rVV10": 9.72, "HSE06-D3(BJ)": 10.72}}]}, "structures": {"about": "Positions in Å of the reacting groups and the atoms that hold them, with the vacuum along +z. The slab is periodic in its plane, so two bonded atoms may be printed a cell apart. The minima and saddles are r²SCAN+rVV10's.", "the path's start": "Si72 8.31 5.64 14.74; O91 7.27 6.61 15.64; H92 7.67 7.11 16.37; W96 5.00 6.38 16.08; F97 5.84 7.28 17.50; F98 3.54 5.23 15.84; F99 5.10 7.93 15.09; F100 3.56 7.26 16.87; F101 5.39 5.60 14.43; F102 5.70 4.92 16.98", "the saddle": "Si72 8.31 5.65 14.75; O91 7.34 6.66 15.64; H92 7.51 7.43 16.69; W96 5.41 6.65 16.23; F97 6.86 7.82 17.42; F98 3.68 5.97 16.09; F99 5.23 8.23 15.33; F100 4.53 7.48 17.63; F101 5.40 5.68 14.64; F102 5.92 5.29 17.36", "the path's end": "Si72 8.32 5.64 14.74; O91 7.21 6.53 15.59; H92 8.17 9.83 14.41; W96 5.45 6.71 16.08; F97 8.43 8.94 14.59; F98 3.62 6.79 16.47; F99 5.36 8.47 15.53; F100 5.84 7.30 17.79; F101 4.93 6.12 14.41; F102 5.40 4.97 16.71"}, "run_times": ["search for the step's paths with the learned potential PET-MAD and D3(BJ) (102 atoms): 4,793 s on 16 vCPUs (AMD EPYC).", "first guesses at the step's saddles with the learned potential PET-MAD and D3(BJ) (102 atoms): 332 s on 16 vCPUs (Intel Xeon).", "searches for saddles and their ends with a learned potential, and not DFT, 3 runs (102 atoms): 16 to 300 s each on one shared H100.", "relaxations with a learned potential, and not DFT, 2 runs (100 to 102 atoms): 42 to 55 s each on one shared H100.", "checks of the proposed structures with the learned potential PET-MAD and D3(BJ), 2 runs (102 atoms): 57 to 1,364 s each on 8 vCPUs (AMD EPYC, Intel Xeon).", "search for the lowest product with the learned potential PET-MAD and D3(BJ) (102 atoms): 386 s on 16 vCPUs (AMD EPYC).", "single points of a molecule or a capped cluster in HSE06-D3(BJ), ωB97M-V, r²SCAN+rVV10, in a triple-zeta basis, in PySCF, 7 runs (2 to 13 atoms): 7 to 201 s each on 8 vCPUs (AMD EPYC)."]}